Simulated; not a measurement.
{"formula": "YPdAs2", "space_group": "I4/mmm", "property": "plasma frequency and Fermi velocity", "method": {"name": "r²SCAN", "program": "The DFT code and BoltzTraP2 26.3.1", "known_error": "In our tests on 28 metals, its plasma frequencies missed the measured ones by 13% in the median and were mostly too high, most of all in the magnets Fe and FeSn, at 1.7 and 2.6 times the measured."}, "notes": ["BoltzTraP2 interpolated the bands from 2208 irreducible k-points. The sums over the Fermi surface are at 300 K, without spin–orbit coupling. The plasma frequency is Drude's, unscreened. All electrons are taken to have one mean free path λ, which isn't calculated. Correlations that make electrons heavier are left out."], "values": {"plasma_frequency_eV": 4.03, "rms_fermi_velocity_1e5_m_per_s": 4.5, "resistivity_times_mean_free_path_1e-16_ohm_m2": 15.4, "lowest_plasma_frequency_eV": 2.6, "highest_plasma_frequency_eV": 4.58, "resistivity_times_mean_free_path_along_best_axis_1e-16_ohm_m2": 12.6, "resistivity_times_mean_free_path_along_worst_axis_1e-16_ohm_m2": 27.8}, "structure": {"cell": {"a": 4.059, "c": 19.134}, "sites": [["Y", "4e", 0, 0, 0.1147], ["Pd", "4d", 0, 0.5, 0.25], ["As", "4c", 0, 0.5, 0], ["As", "4e", 0, 0, 0.331]], "relaxed_in": "r²SCAN", "starting_structure": "a calculated one from the Alexandria database"}, "ground_state": {"method": "r²SCAN", "program": "dft", "energy_above_hull_meV_per_atom": 144, "magnetic_order": "none"}, "notes_on_the_results": {"notes": ["The plasma frequency is 4.58 eV in the ab plane and 2.60 along c, with a root mean square of 4.03. On their own k-mesh, these sums have 0.60 states per eV and atom at the Fermi level.", "The resistivity times λ is 12.6 × 10⁻¹⁶ Ω m² in the ab plane and 27.8 along c, with a harmonic mean of 15.4."]}, "run_times": {"this_property": ["r²SCAN single point with band energies (8 atoms, 288 k-points, bands at 60 k-points): 8 s on 4 vCPUs (AMD EPYC).", "r²SCAN single point with band energies, 9 runs (8 atoms, 288 k-points): from 6 s (bands at 157 k-points) to 19 s (bands at 320 k-points) on 16 vCPUs, summing to 1.7 min.", "BoltzTraP2, band interpolation and Boltzmann transport, 5 runs (8 atoms, 5 bands): from 4 s (60 irreducible k-points) to 39 s (2,208 irreducible k-points) on 4 vCPUs (AMD EPYC), summing to 62 s.", "Together these used 32 vCPU-minutes."]}}